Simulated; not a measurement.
{"formula": "Ga3AlO6", "space_group": "P-1", "property": "Raman spectrum", "method": {"name": "harmonic modes at Γ, from force constants, Born charges and Raman tensors by perturbation theory in r²SCAN, with Placzek's formula for a powder's areas at 532 nm and 300 K, off resonance", "program": "The DFT code, with our own scripts for the modes, their symmetries and their areas", "known_error": "In our tests on 40 insulators, half of 110 measured Raman lines were met within 1.4%, and nine in ten within 7%; the line of largest area was the one that is measured strongest in 8 of 10 crystals (whose spectra we took from memory), and no efficiency was set against a measured one."}, "notes": ["Strongest means of largest area. Widths aren't calculated, and a narrow line may stand taller.", "Only a few kinds of bond are examined in naming a mode's motion, so it may also stretch others.", "The remaining notes are on the crystal's structure and ground state.", "The gap in r²SCAN is typically 20 to 30% too narrow, by our tests."], "structure": {"cell": {"a": 6.001, "b": 6.244, "c": 6.498, "alpha": 71.31, "beta": 62.51, "gamma": 76.06}, "sites": [["Ga", "2i", 0.0764, 0.3186, 0.1892], ["Ga", "2i", 0.1054, 0.1787, 0.7049], ["Ga", "2i", 0.401, 0.8149, 0.2957], ["Al", "2i", 0.4206, 0.6808, 0.8207], ["O", "2i", 0.0618, 0.6551, 0.0613], ["O", "2i", 0.1294, 0.9929, 0.248], ["O", "2i", 0.2335, 0.3286, 0.3884], ["O", "2i", 0.2851, 0.6709, 0.6145], ["O", "2i", 0.3706, 0.998, 0.7633], ["O", "2i", 0.4497, 0.352, 0.9365]], "relaxed_in": "r²SCAN", "starting_structure": "an ordered model of a disordered alloy, made by putting other elements into a structure from the Materials Project or the Crystallography Open Database and relaxing it with the learned potential PET-OMat"}, "values": {"lines_allowed_by_symmetry": 30, "strongest_line_cm-1": 780, "strongest_line_percent_of_area": 27, "strongest_line_efficiency_1e-9_per_cm_per_sr": 38, "total_efficiency_1e-9_per_cm_per_sr": 140, "lines": [{"frequency_cm-1": 117, "symmetry": "Ag", "area_percent_of_strongest": 5, "kinetic_energy_and_motion": "Ga 86%"}, {"frequency_cm-1": 123, "symmetry": "Ag", "area_percent_of_strongest": 2, "kinetic_energy_and_motion": "Ga 88%"}, {"frequency_cm-1": 156, "symmetry": "Ag", "area_percent_of_strongest": 2, "kinetic_energy_and_motion": "Ga 87%"}, {"frequency_cm-1": 169, "symmetry": "Ag", "area_percent_of_strongest": 4, "kinetic_energy_and_motion": "Ga 78%"}, {"frequency_cm-1": 177, "symmetry": "Ag", "area_percent_of_strongest": 16, "kinetic_energy_and_motion": "Ga 85%"}, {"frequency_cm-1": 202, "symmetry": "Ag", "area_percent_of_strongest": 4, "kinetic_energy_and_motion": "Ga 69%, O 19%"}, {"frequency_cm-1": 211, "symmetry": "Ag", "area_percent_of_strongest": 30, "kinetic_energy_and_motion": "Ga 62%, O 34%"}, {"frequency_cm-1": 216, "symmetry": "Ag", "area_percent_of_strongest": 17, "kinetic_energy_and_motion": "Ga 47%, O 37%, Al 16%"}, {"frequency_cm-1": 256, "symmetry": "Ag", "area_percent_of_strongest": 12, "kinetic_energy_and_motion": "Ga 44%, O 34%, Al 21%"}, {"frequency_cm-1": 282, "symmetry": "Ag", "area_percent_of_strongest": 10, "kinetic_energy_and_motion": "O 86%"}, {"frequency_cm-1": 318, "symmetry": "Ag", "area_percent_of_strongest": "<1", "kinetic_energy_and_motion": "O 86%"}, {"frequency_cm-1": 337, "symmetry": "Ag", "area_percent_of_strongest": 3, "kinetic_energy_and_motion": "Ga 76%, O 23%"}, {"frequency_cm-1": 368, "symmetry": "Ag", "area_percent_of_strongest": 2, "kinetic_energy_and_motion": "O 96%"}, {"frequency_cm-1": 391, "symmetry": "Ag", "area_percent_of_strongest": 23, "kinetic_energy_and_motion": "O 77%"}, {"frequency_cm-1": 397, "symmetry": "Ag", "area_percent_of_strongest": 11, "kinetic_energy_and_motion": "O 54%, Al 27%, Ga 19%"}, {"frequency_cm-1": 402, "symmetry": "Ag", "area_percent_of_strongest": 19, "kinetic_energy_and_motion": "O 50%, Al 36%; stretches Al–O and Ga–O"}, {"frequency_cm-1": 448, "symmetry": "Ag", "area_percent_of_strongest": 4, "kinetic_energy_and_motion": "O 62%, Ga 24%"}, {"frequency_cm-1": 469, "symmetry": "Ag", "area_percent_of_strongest": 8, "kinetic_energy_and_motion": "O 93%"}, {"frequency_cm-1": 484, "symmetry": "Ag", "area_percent_of_strongest": 3, "kinetic_energy_and_motion": "Al 44%, O 40%, Ga 16%"}, {"frequency_cm-1": 510, "symmetry": "Ag", "area_percent_of_strongest": 11, "kinetic_energy_and_motion": "O 73%, Al 18%"}, {"frequency_cm-1": 516, "symmetry": "Ag", "area_percent_of_strongest": 4, "kinetic_energy_and_motion": "O 52%, Al 45%; stretches Al–O"}, {"frequency_cm-1": 588, "symmetry": "Ag", "area_percent_of_strongest": 17, "kinetic_energy_and_motion": "O 95%"}, {"frequency_cm-1": 625, "symmetry": "Ag", "area_percent_of_strongest": "<1", "kinetic_energy_and_motion": "O 90%; stretches Ga–O"}, {"frequency_cm-1": 647, "symmetry": "Ag", "area_percent_of_strongest": 15, "kinetic_energy_and_motion": "O 89%; stretches Ga–O"}, {"frequency_cm-1": 651, "symmetry": "Ag", "area_percent_of_strongest": 13, "kinetic_energy_and_motion": "O 86%; stretches Ga–O"}, {"frequency_cm-1": 666, "symmetry": "Ag", "area_percent_of_strongest": 7, "kinetic_energy_and_motion": "O 91%; stretches Ga–O"}, {"frequency_cm-1": 678, "symmetry": "Ag", "area_percent_of_strongest": 25, "kinetic_energy_and_motion": "O 91%; stretches Ga–O and Al–O"}, {"frequency_cm-1": 719, "symmetry": "Ag", "area_percent_of_strongest": 2, "kinetic_energy_and_motion": "O 94%; stretches Ga–O"}, {"frequency_cm-1": 753, "symmetry": "Ag", "area_percent_of_strongest": "<1", "kinetic_energy_and_motion": "O 96%; stretches Ga–O"}, {"frequency_cm-1": 780, "symmetry": "Ag", "area_percent_of_strongest": 100, "kinetic_energy_and_motion": "O 96%; stretches Ga–O"}], "optical_modes_by_where_symmetry_allows_them": {"Raman": "30Ag", "infrared": "27Au"}, "mean_electronic_permittivity": 3.55}, "ground_state": {"method": "r²SCAN", "program": "dft", "energy_above_hull_meV_per_atom": 3, "magnetic_order": "none"}, "notes_on_the_results": {"notes": ["In the vibration at 780 cm⁻¹, with the largest move of an atom taken as 0.1 Å, the first-order changes of length include −0.06 to +0.11 Å for Ga–O (1.83 to 2.09 Å long, and changing most at 1.86) and −0.07 to −0.03 Å for Al–O (1.87 to 2.00 Å long, and changing most at 1.88).", "A separate calculation of its harmonic spectrum, by frozen waves, found no imaginary mode at its own wavevectors."]}, "run_times": {"this_property": ["r²SCAN DFPT Γ-point phonons, permittivity and Born charges with their ground state (20 atoms, 48 k-points, further k-points of its own for the field's response): 53 s on 16 vCPUs (AMD EPYC).", "r²SCAN DFPT Raman tensors and χ⁽²⁾ with their ground state (20 atoms, 3×3×3 k-mesh, 80-point k-mesh for the density and further k-points of its own for the field's response): 3.1 min on 16 vCPUs (AMD EPYC).", "Together these used 64 vCPU-minutes."]}}